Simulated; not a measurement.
{"formula": "HfRh3", "space_group": "Pm-3m", "property": "relaxed structure and ground state", "method": {"name": "r²SCAN", "program": "dft", "spin_orbit_shift_from": {"band gap": "r²SCAN+SOC", "formation energy": "r²SCAN+SOC"}, "in_general": "The crystal is relaxed with density functional theory in a plane-wave PAW code, using r²SCAN, a meta-GGA functional, with spin. DFT starts from a learned potential's guess (PET-MAD or PET-OMat) where that lies near the starting structure, and from the starting structure too where the guess goes far. A few collinear magnetic orders are tried wherever a moment survives, and the relaxation keeps the starting symmetry unless such an order lowers it. All this is at 0 K, for perfectly ordered crystals, without zero-point energy, spin–orbit coupling, a Hubbard U or long-range dispersion forces.", "caveats": ["In tests, the formation energies of hafnium's oxides and nitrides differed by up to 0.07 eV per atom between programs that used the same functional."]}, "structure": {"cell": {"a": 3.916}, "sites": [["Hf", "1a", 0, 0, 0], ["Rh", "3c", 0, 0.5, 0.5]], "relaxed_in": "r²SCAN", "starting_structure": "a measured one from the Crystallography Open Database", "before_relaxation": {"space_group": "Pm-3m", "cell": {"a": 3.911}, "sites": [["Hf", "1a", 0, 0, 0], ["Rh", "3c", 0, 0.5, 0.5]]}}, "values": {"volume_Å3_per_atom": 15.01, "density_g_per_cm3": 13.47, "formation_energy_eV_per_atom": -0.779, "cohesive_energy_eV_per_atom": 6.45, "band_gap_eV": 0.0, "formation_energy_with_spin_orbit_eV_per_atom": -0.779, "band_gap_with_spin_orbit_eV": 0.0, "magnetic_order": "none"}, "measured": ["Measured at an unlisted temperature: a = 3.911 Å (Transactions of the American Institute of Mining, Metallurgical and Petroleum Engineers 215, 976, 1959; COD 1537856). The relaxed volume is 0.4% larger."], "notes_on_the_results": {"notes": ["Relaxed HfRh₃: space group Pm-3m, 4 atoms in the primitive cell, 15.01 Å³ per atom, 13.47 g/cm³", "Neighbours: Hf has 12 Rh at 2.77 Å [cuboctahedron]. Rh has 4 Hf at 2.77 Å and 8 Rh at 2.77 Å [cuboctahedron]. The shortest Hf–Hf distance is 3.92 Å.", "Formation energy: −0.779 eV per atom, from hcp Hf (space group P6_3/mmc) and fcc Rh (space group Fm-3m).", "Magnetism: no moments. No lower state came from starting with parallel or opposed spins.", "Band gap (r²SCAN): none, so it is a metal. The density of states at the Fermi level, averaged over about 0.1 eV, is 0.80 per eV per atom.", "In r²SCAN it is a metal with spin–orbit coupling and without it. The coupling raises the density of states at the Fermi level by 0.02 per eV per atom, to 0.82.", "In r²SCAN the coupling hardly changes the formation energy."]}, "run_times": {"this_calculation": ["r²SCAN single point, 16 runs: from 1 s (4 atoms, 9×9×9 k-mesh, light settings) to 52 s (8 atoms, 432 k-points, spin-polarised, light settings) on 4 vCPUs (AMD EPYC), summing to 3.4 min.", "r²SCAN relaxation, 2 runs (4 atoms, 4 steps): 6 s (686 k-points) and 15 s (3,456 k-points) on 4 vCPUs (AMD EPYC).", "r²SCAN single point with band energies (4 atoms, 686 k-points, bands at 140 k-points): 3 s on 4 vCPUs (AMD EPYC).", "r²SCAN single point with density of states (4 atoms, 2,916 k-points): 8 s on 4 vCPUs (AMD EPYC).", "r²SCAN+SOC single point with density of states (4 atoms, 2,916 k-points): 26 s on 16 vCPUs (AMD EPYC).", "Together these used 23 vCPU-minutes."]}}